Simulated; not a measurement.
{"formula": "Sc4RhPd2Au", "space_group": "R-3m", "property": "optical response and colour of a metal", "method": {"name": "r²SCAN", "program": "dft", "known_error": "In our tests on 21 metals, its reflectance near 633 nm missed the measured one by 4 percentage points in the median, but by 19 to 28 in copper, TiN and AuAl₂, and in an earlier test by 38 in VN."}, "notes": ["The spectrum is that of independent particles, without local fields or spin–orbit coupling. The free electrons' damping isn't calculated, but taken as 0.1 eV. The transitions between bands are smeared by 0.1 eV, and their lifetimes, which would smooth peaks and dips, are left out.", "A reflectance is a flat surface's at normal incidence, and the colour is that of its mirror reflection in daylight. They and ε are means over polarisations. The film is free-standing and has that mean ε, and the sunlight is AM1.5G. The sphere is far smaller than the wavelength, and a value for a range is a mean over photon energy. The dip is the lowest clear local minimum from 390 to 750 nm, and its place is only rough.", "The lowest plasmon is taken as the first energy at which ε₁ rises through zero with an ε₂ under 2, or under 5 if that zero is sharp. The strongest peak of energy loss can lie far higher. Over 8 eV ε₁ often grazes zero, so the plasmon can be many eV wide, and another zero could have counted. Its energy hasn't been tested against measurement."], "structure": {"cell": {"a": 4.659, "c": 22.918}, "sites": [["Sc", "6c", 0, 0, 0.1213], ["Sc", "6c", 0, 0, 0.3724], ["Rh", "3a", 0, 0, 0], ["Pd", "6c", 0, 0, 0.2521], ["Au", "3b", 0, 0, 0.5]], "relaxed_in": "r²SCAN", "starting_structure": "a calculated one from the Alexandria database"}, "values": {"unscreened_plasma_energy_of_free_electrons_eV": 5.6, "least_unscreened_plasma_energy_over_polarisations_eV": 5.45, "polarisation_of_plasmon_and_onset": "none, as they are those of the mean ε", "lowest_plasmon_eV": 11.35, "interband_onset_eV": null, "reflectance_percent": {"450 nm": 23, "550 nm": 49, "633 nm": 53, "650 nm": 55}, "permittivity_at_633_nm": {"ε1": -4.2, "ε2": 7.8}, "dip_in_reflectance": {"wavelength_nm": 450, "reflectance_percent": 23}, "interband_ε2": {"0.5 eV": 51, "0.75 eV": 31, "1 eV": 17, "1.25 eV": 11, "1.5 eV": 7.5, "2 eV": 7.5, "3 eV": 5.3, "5 eV": 11}, "plasmonic_quality_−ε1/ε2_at_633_nm": 0.54, "colour_CIELAB": {"L*": 74, "a*": -3, "b*": 29, "C*": 29}, "sunlight_absorbed_by_an_opaque_piece_percent": 38, "daylight_through_a_10_nm_film_percent": 51, "width_of_hyperbolic_range_eV": 0.0, "absorption_of_a_small_sphere_in_water_um2_per_um3": {"400 to 700 nm": 29, "700 to 1350 nm": 6.6}, "mean_interband_ε2_from_800_to_2500_nm": 21}, "ground_state": {"method": "r²SCAN", "program": "dft", "energy_above_hull_meV_per_atom": 14, "magnetic_order": "none"}, "notes_on_the_results": {"notes": ["The free electrons' plasma energy is 5.60 eV (5.7 across c and 5.4 along c). The mean ε₁ first rises through zero at 2.54 eV, but with an ε₂ of 4.5 that is too damped to count as a plasmon. With such a loss a zero counts only if its width is under a fifth of its energy, and this one's width is 0.65 eV. The lowest zero that is sharp, or has little loss, is the plasmon at 11.35 eV.", "Up to 8 eV, the mean ε₂ of the transitions between bands has a local peak of 14 at 4.6 eV. It is already over 1 at 0.3 eV, the lowest energy that is looked at, so no onset is given. A clear window, in which it stays under 1 just above the plasmon, is looked for only where the plasmon lies under 5 eV.", "Between 0.5 and 5 eV, a small sphere of it in water absorbs with its most prominent peak at 2.43 eV, where its cross-section for each volume is 45 μm² per μm³ and ε is −1.7 + 5.1i for the polarisation that absorbs most. The sphere's plasmon needs ε₁ near −3.5 and a small ε₂.", "From 4.63 eV to 4.73 eV, ε₁ is negative for one polarisation and positive for another. But to count as hyperbolic it has to be larger in size than ε₂ in both, and no such range is 0.05 eV wide. Within that stretch it comes nearest at 4.68 eV, where ε is 0.74 + 14i across c and −0.63 + 13i along c."]}, "run_times": {"this_property": ["r²SCAN single point with independent-particle optics (8 atoms, 500 k-points, 137 bands, k·p interpolation between the k-points): 82 s on 4 vCPUs (AMD EPYC)."]}}